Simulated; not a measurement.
{"formula": "Y2Zn5Ga3", "space_group": "Ibam", "property": "Bader charges", "method": {"name": "r²SCAN, with Bader's analysis of the density", "program": "our DFT code", "known_error": "In our tests on over 100 crystals, our DFT code's and VASP's mean charges of an element differed by 0.01 e in the median, and by about 0.3 e at most, in perchlorates, where our DFT code's match a calculation with all the electrons."}, "notes": ["Sites are numbered by element in the order of the structure's list, and are given only where an element's atoms differ by 0.05 e or more.", "A Bader charge is not an oxidation state: in a salt it's usually smaller, and in an alloy it also counts how the atoms share the space.", "Our own script averages the atoms' charges, and gives any maximum of the density on a bond between two like atoms of a non-metal or metalloid to those atoms.", "Electrons between the atoms, as in an electride, count as an atom's unless the density has a maximum there."], "structure": {"cell": {"a": 10.583, "b": 11.599, "c": 5.807}, "sites": [["Y", "8j", 0.2476, 0.3756, 0], ["Zn", "4a", 0, 0, 0.25], ["Zn", "8g", 0, 0.2464, 0.25], ["Zn", "8j", 0.1337, 0.6278, 0], ["Ga", "4b", 0.5, 0, 0.25], ["Ga", "8j", 0.1404, 0.1252, 0]], "relaxed_in": "r²SCAN", "starting_structure": "a calculated one from the Alexandria database"}, "values": {"mean_charges_e": {"Y": 1.67, "Zn": -0.32, "Ga": -0.58}, "charges_of_unlike_sites_e": {"Zn1": -0.16, "Zn2": -0.2, "Zn3": -0.51, "Ga1": -0.36, "Ga2": -0.69}, "mean_basin_volumes_Å3": {"Y": 16.7, "Zn": 17.1, "Ga": 19.9}}, "ground_state": {"method": "r²SCAN", "program": "our DFT code", "energy_above_hull_meV_per_atom": 6, "magnetic_order": "none"}, "run_times": {"this_property": ["Our DFT code, r²SCAN single point with Bader charges (20 atoms, 288 k-points): 22 s on 16 vCPUs (AMD EPYC)."]}}